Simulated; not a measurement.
{"formula": "Hg4CdSe5", "space_group": "I-4m2", "property": "Bader charges", "method": {"name": "r²SCAN+rVV10, with Bader's analysis of the density", "program": "our DFT code", "known_error": "In our tests on over 100 crystals, our DFT code's and VASP's mean charges of an element differed by 0.01 e in the median, and by about 0.3 e at most, in perchlorates, where our DFT code's match a calculation with all the electrons."}, "notes": ["Sites are numbered by element in the order of the structure's list, and are given only where an element's atoms differ by 0.05 e or more.", "A Bader charge is not an oxidation state: in a salt it's usually smaller, and in an alloy it also counts how the atoms share the space.", "Our own script averages the atoms' charges, and gives any maximum of the density on a bond between two like atoms of a non-metal or metalloid to those atoms.", "Electrons between the atoms, as in an electride, count as an atom's unless the density has a maximum there.", "The values leave out spin–orbit coupling."], "caution": "The crystal's structure or ground state is in some doubt; see the notes after the results.", "structure": {"cell": {"a": 4.34, "c": 30.659}, "sites": [["Hg", "4e", 0, 0, 0.1998], ["Hg", "4e", 0, 0, 0.4005], ["Cd", "2a", 0, 0, 0], ["Se", "2c", 0, 0.5, 0.25], ["Se", "4f", 0, 0.5, 0.0491], ["Se", "4f", 0, 0.5, 0.6496]], "relaxed_in": "r²SCAN+rVV10", "starting_structure": "a calculated one from the Materials Project"}, "values": {"mean_charges_e": {"Hg": 0.43, "Cd": 0.8, "Se": -0.51}, "charges_of_unlike_sites_e": {"Se1": -0.43, "Se2": -0.62, "Se3": -0.43}, "mean_basin_volumes_Å3": {"Hg": 27.3, "Cd": 22.3, "Se": 31.5}}, "ground_state": {"method": "r²SCAN+rVV10", "program": "our DFT code", "energy_above_hull_meV_per_atom": 22, "magnetic_order": "none"}, "notes_on_the_results": {"notes": ["The remaining notes are on the crystal's structure and ground state.", "The ground state's bands, in r²SCAN+rVV10, touch or overlap only slightly, and that functional can close a real gap."]}, "run_times": {"this_property": ["Our DFT code, r²SCAN+rVV10 single point with Bader charges (10 atoms, 324 k-points): 47 s on 4 vCPUs (AMD EPYC)."]}}